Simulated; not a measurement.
{"formula": "NaGdGe2O6", "space_group": "C2/c", "property": "effective masses", "method": {"name": "r²SCAN without spin–orbit coupling or phonons, as the bare bands' conductivity masses, averaged over each edge's carriers at 300 K", "program": "The DFT code and BoltzTraP2 26.3.1", "known_error": "We have no test on magnets or on bands as narrow as its holes', whose masses depend strongly on the functional, and whose real carriers often hop as small polarons."}, "notes": ["A carrier's mass is the harmonic mean over directions.", "The distance to the next band is the least at one k-point, among the states within 0.1 eV of the edge.", "Spin–orbit coupling on its heavy atoms can change the masses markedly.", "The moments are held in their order, which a real crystal may have lost at 300 K. Another order, even of nearly the same energy, can halve or double a heavy mass.", "The remaining notes are on the crystal's structure and ground state.", "The gap in r²SCAN is typically 20 to 30% too narrow, by our tests.", "r²SCAN can choose the wrong magnetic order, or give one to a crystal that really has none."], "structure": {"cell": {"a": 10.56, "b": 9.745, "c": 5.656, "beta": 106.64}, "sites": [["Na", "4e", 0, 0.1829, 0.25], ["Gd", "4e", 0, 0.6116, 0.25], ["Ge", "8f", 0.2085, 0.086, 0.7407], ["O", "8f", 0.1197, 0.4207, 0.1547], ["O", "8f", 0.1375, 0.2435, 0.6558], ["O", "8f", 0.1429, 0.0204, 0.9765]], "relaxed_in": "r²SCAN", "starting_structure": "a calculated one from the Open Quantum Materials Database"}, "values": {"electron_mass_mₑ": 0.45, "electron_masses_by_direction_mₑ": {"at 6° from c": 0.39, "at 6° from the normal to the bc plane": 0.47, "along b": 0.52}, "electron_density_of_states_mass_mₑ": 0.45, "effective_density_of_conduction_states_at_300_K_per_cm3": 7.5e+18, "conduction_bottom_at": "Γ", "distance_to_the_next_conduction_band_of_its_spin_eV": 1.21, "hole_mass_mₑ": 12, "hole_masses_by_direction_mₑ": {"at 15° from a": 8.2, "along b": 10, "at 15° from the normal to the ab plane": 26}, "hole_density_of_states_mass_mₑ": 9.0, "effective_density_of_valence_states_at_300_K_per_cm3": 6.8e+20, "valence_top_at": "Γ", "distance_to_the_next_valence_band_of_its_spin_eV": 0.08}, "ground_state": {"method": "r²SCAN", "program": "dft", "energy_above_hull_meV_per_atom": 20, "magnetic_order": "antiferromagnetic"}, "run_times": {"this_property": ["r²SCAN single point with band energies, 6 runs (20 atoms, 144 k-points, spin-polarised): from 20 s (bands at 60 k-points) to 3.8 min (bands at 320 k-points) on 16 vCPUs, summing to 10 min.", "BoltzTraP2, band interpolation and Boltzmann transport (20 atoms, 14 bands, 351 irreducible k-points): 24 s on 4 vCPUs (AMD EPYC).", "Together these used 2.7 vCPU-hours."]}}